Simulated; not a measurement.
{"material": "amorphous Si₀.₈Ta₀.₂O₂.₁ on GaN", "family": "amorphous insulators on GaN and silicon carbide", "design": {"channel": "GaN", "host": "Si", "guest": "Ta", "share": 0.2, "nitrogen": 0}, "what": "one periodic stack of amorphous Si₀.₈Ta₀.₂O₂.₁ and GaN(0001), with two interfaces", "formula": "Ga120Ta8H18N120O93Si32", "method": "Quenched from the melt with the learned potential PET-MAD, and partly relaxed in r²SCAN with the channel's inner planes held. The barriers use this stack's line-up, HSE06 edges for the channel, and dielectric-dependent PBE0 edges for the vibrating glass. The channel is two mirrored halves, whose backs are capped with hydrogen and face each other across a gap.", "check_against_measurements": {"summary": "Barriers for holes were compared with 18 photoemission values from three groups, mostly of simple oxides on GaN. A change of insulator within one group's values was 0.63 eV off, against 1.03 eV for predicting no change, but among the metal oxides alone it was hardly better than predicting no change. Barriers for electrons failed the same check (1.6 eV off, no better than no change), and oxynitrides, the interface's own dipole and the other properties are unchecked.", "properties": {"barrier for holes": {"bar": "missed, with an error in a change of 0.63 eV, where 0.5 was allowed and predicting no change gives 1.03", "least_change_taken_as_resolved": "0.65 eV"}}, "failed": {"barrier for electrons": "an error in a change of 1.63 eV, against a bar of 0.50 and 1.60 for predicting no change"}}, "known_limit": "Against 12 measured cases on GaN and SiC, ten of this method's conduction edges were within about 0.8 eV, as often high as low. MgO's was about 3 eV too low, and that of an oxide of Al and Ti 1.5 eV too high. So a change in the barrier for electrons between insulators was no better than predicting none.", "caveats": ["By our own rule, a cell is partly crystallised if its cations' strongest Bragg peak is over half a perfect crystal's. Glassy ones have 0.15 to 0.4 of it, and some lie between.", "The hybrid's gaps of these glasses can miss those of real films by about 2 eV either way. Silica's is 9.9 eV against a measured 8.9 (Afanas'ev and Stesmans, 2000), and MgO's barriers on GaN are 2.3 eV for holes and 0.1 for electrons, against a measured 1.2 and 2.8 (Supardan and colleagues, 2019)."], "against_photoemission": "This very pair wasn't compared. In the check's SiO₂ on GaN, the barrier for holes is within 0.1 eV of the median of 2 series of measurements (whose values span 1.2 eV). This design may miss by another amount.", "quench_ps": 13.8, "partly_crystallised": false, "strongest_bragg_peak_of_the_cations": 0.169, "barriers_ev": {"electrons": 1.783, "holes": 3.309}, "r2scan_gap_at_one_k_point_ev": 1.972, "largest_force_left_ev_angstrom": 0.066, "structure_from_learned_potential": {"lattice_angstrom": [[9.567, 5.524, 0.0], [-9.567, 5.524, 0.0], [0.0, 0.0, 48.012]], "sites_fractional": [["Ga", 0.0038, 0.5061, 0.5856], ["Ga", 0.166, 0.8333, 0.5833], ["Ga", 0.9963, 0.9975, 0.5832], ["Ga", 0.1827, 0.338, 0.5852], ["Ga", 0.331, 0.67, 0.584], ["Ga", 0.3299, 0.1609, 0.5802], ["Ga", 0.4899, 0.492, 0.5834], ["Ga", 0.6612, 0.8327, 0.5835], ["Ga", 0.5, 0.0032, 0.5849], ["Ga", 0.668, 0.3453, 0.5857], ["Ga", 0.8335, 0.6675, 0.5888], ["Ga", 0.8343, 0.1663, 0.5863], ["N", 0.1659, 0.6683, 0.5698], ["N", 0.3338, 0.9985, 0.5689], ["N", 0.1641, 0.1661, 0.5703], ["N", 0.3353, 0.5056, 0.5696], ["N", 0.4959, 0.836, 0.5704], ["N", 0.4974, 0.3315, 0.5704], ["N", 0.6622, 0.6617, 0.5732], ["N", 0.8299, 0.9999, 0.5703], ["N", 0.6693, 0.1754, 0.573], ["N", 0.837, 0.5049, 0.5719], ["N", 0.9974, 0.8307, 0.5709], ["N", 0.0074, 0.3349, 0.5743], ["Ga", 0.1665, 0.6669, 0.5301], ["Ga", 0.3334, 0.9987, 0.5294], ["Ga", 0.1654, 0.1666, 0.5299], ["Ga", 0.3335, 0.5009, 0.5297], ["Ga", 0.4989, 0.8336, 0.5303], ["Ga", 0.5007, 0.3336, 0.5299], ["Ga", 0.6672, 0.6662, 0.5314], ["Ga", 0.8328, 0.0004, 0.5303], ["Ga", 0.667, 0.1681, 0.5315], ["Ga", 0.8346, 0.5017, 0.5313], ["Ga", 0.9994, 0.8321, 0.5308], ["Ga", 0.0011, 0.3338, 0.5319], ["N", 0.0, 0.5, 0.517], ["N", 0.1667, 0.8333, 0.517], ["N", 0.0, 0.0, 0.517], ["N", 0.1667, 0.3333, 0.517], ["N", 0.3333, 0.6667, 0.517], ["N", 0.3333, 0.1667, 0.517], ["N", 0.5, 0.5, 0.517], ["N", 0.6667, 0.8333, 0.517], ["N", 0.5, 0.0, 0.517], ["N", 0.6667, 0.3333, 0.517], ["N", 0.8333, 0.6667, 0.517], ["N", 0.8333, 0.1667, 0.517], ["Ga", 0.0, 0.5, 0.4762], ["Ga", 0.1667, 0.8333, 0.4762], ["Ga", 0.0, 0.0, 0.4762], ["Ga", 0.1667, 0.3333, 0.4762], ["Ga", 0.3333, 0.6667, 0.4762], ["Ga", 0.3333, 0.1667, 0.4762], ["Ga", 0.5, 0.5, 0.4762], ["Ga", 0.6667, 0.8333, 0.4762], ["Ga", 0.5, 0.0, 0.4762], ["Ga", 0.6667, 0.3333, 0.4762], ["Ga", 0.8333, 0.6667, 0.4762], ["Ga", 0.8333, 0.1667, 0.4762], ["N", 0.1667, 0.6667, 0.4629], ["N", 0.3333, 1.0, 0.4629], ["N", 0.1667, 0.1667, 0.4629], ["N", 0.3333, 0.5, 0.4629], ["N", 0.5, 0.8333, 0.4629], ["N", 0.5, 0.3333, 0.4629], ["N", 0.6667, 0.6667, 0.4629], ["N", 0.8333, 1.0, 0.4629], ["N", 0.6667, 0.1667, 0.4629], ["N", 0.8333, 0.5, 0.4629], ["N", 0.0, 0.8333, 0.4629], ["N", 1.0, 0.3333, 0.4629], ["Ga", 0.1667, 0.6667, 0.4221], ["Ga", 0.3333, 1.0, 0.4221], ["Ga", 0.1667, 0.1667, 0.4221], ["Ga", 0.3333, 0.5, 0.4221], ["Ga", 0.5, 0.8333, 0.4221], ["Ga", 0.5, 0.3333, 0.4221], ["Ga", 0.6667, 0.6667, 0.4221], ["Ga", 0.8333, 1.0, 0.4221], ["Ga", 0.6667, 0.1667, 0.4221], ["Ga", 0.8333, 0.5, 0.4221], ["Ga", 0.0, 0.8333, 0.4221], ["Ga", 1.0, 0.3333, 0.4221], ["N", 0.0, 0.5, 0.4088], ["N", 0.1667, 0.8333, 0.4088], ["N", 0.0, 0.0, 0.4088], ["N", 0.1667, 0.3333, 0.4088], ["N", 0.3333, 0.6667, 0.4088], ["N", 0.3333, 0.1667, 0.4088], ["N", 0.5, 0.5, 0.4088], ["N", 0.6667, 0.8333, 0.4088], ["N", 0.5, 0.0, 0.4088], ["N", 0.6667, 0.3333, 0.4088], ["N", 0.8333, 0.6667, 0.4088], ["N", 0.8333, 0.1667, 0.4088], ["Ga", 0.0, 0.5, 0.368], ["Ga", 0.1667, 0.8333, 0.368], ["Ga", 0.0, 0.0, 0.368], ["Ga", 0.1667, 0.3333, 0.368], ["Ga", 0.3333, 0.6667, 0.368], ["Ga", 0.3333, 0.1667, 0.368], ["Ga", 0.5, 0.5, 0.368], ["Ga", 0.6667, 0.8333, 0.368], ["Ga", 0.5, 0.0, 0.368], ["Ga", 0.6667, 0.3333, 0.368], ["Ga", 0.8333, 0.6667, 0.368], ["Ga", 0.8333, 0.1667, 0.368], ["N", 0.1667, 0.6667, 0.3547], ["N", 0.3333, 1.0, 0.3547], ["N", 0.1667, 0.1667, 0.3547], ["N", 0.3333, 0.5, 0.3547], ["N", 0.5, 0.8333, 0.3547], ["N", 0.5, 0.3333, 0.3547], ["N", 0.6667, 0.6667, 0.3547], ["N", 0.8333, 1.0, 0.3547], ["N", 0.6667, 0.1667, 0.3547], ["N", 0.8333, 0.5, 0.3547], ["N", 0.0, 0.8333, 0.3547], ["N", 1.0, 0.3333, 0.3547], ["H", 0.3333, 1.0, 0.3334], ["H", 0.1667, 0.1667, 0.3334], ["H", 0.3333, 0.5, 0.3334], ["H", 0.5, 0.8333, 0.3334], ["H", 0.6667, 0.6667, 0.3334], ["H", 0.6667, 0.1667, 0.3334], ["H", 0.8333, 0.5, 0.3334], ["H", 0.0, 0.8333, 0.3334], ["H", 1.0, 0.3333, 0.3334], ["Ga", 0.998, 0.4971, 0.0023], ["Ga", 0.1636, 0.832, 0.0018], ["Ga", 0.0098, 0.998, 0.0005], ["Ga", 0.1744, 0.3252, 0.9956], ["Ga", 0.3289, 0.6641, 0.0003], ["Ga", 0.326, 0.1769, 0.9987], ["Ga", 0.4774, 0.4738, 0.0002], ["Ga", 0.6659, 0.8247, 0.995], ["Ga", 0.5008, 0.9972, 0.0016], ["Ga", 0.6687, 0.3267, 0.005], ["Ga", 0.8269, 0.6582, 0.0012], ["Ga", 0.8395, 0.166, 0.0002], ["N", 0.1651, 0.668, 0.0145], ["N", 0.3325, 0.0031, 0.0115], ["N", 0.1601, 0.1634, 0.0156], ["N", 0.3258, 0.4996, 0.0136], ["N", 0.502, 0.8277, 0.0121], ["N", 0.5033, 0.3252, 0.0155], ["N", 0.6544, 0.6541, 0.0108], ["N", 0.834, 0.993, 0.01], ["N", 0.6713, 0.1596, 0.0145], ["N", 0.8333, 0.4979, 0.0154], ["N", 0.9931, 0.8244, 0.0139], ["N", 0.0012, 0.3324, 0.0132], ["Ga", 0.1669, 0.6668, 0.0546], ["Ga", 0.3335, 0.002, 0.0533], ["Ga", 0.1664, 0.1677, 0.0546], ["Ga", 0.3311, 0.499, 0.0537], ["Ga", 0.5007, 0.8314, 0.0532], ["Ga", 0.4995, 0.3324, 0.055], ["Ga", 0.6638, 0.6649, 0.0527], ["Ga", 0.8333, 0.9986, 0.0528], ["Ga", 0.6678, 0.1654, 0.0548], ["Ga", 0.8342, 0.5006, 0.0552], ["Ga", 0.9992, 0.8324, 0.0544], ["Ga", 0.0013, 0.333, 0.0536], ["N", 0.0, 0.5, 0.0674], ["N", 0.1667, 0.8333, 0.0674], ["N", 0.0, 0.0, 0.0674], ["N", 0.1667, 0.3333, 0.0674], ["N", 0.3333, 0.6667, 0.0674], ["N", 0.3333, 0.1667, 0.0674], ["N", 0.5, 0.5, 0.0674], ["N", 0.6667, 0.8333, 0.0674], ["N", 0.5, 0.0, 0.0674], ["N", 0.6667, 0.3333, 0.0674], ["N", 0.8333, 0.6667, 0.0674], ["N", 0.8333, 0.1667, 0.0674], ["Ga", 0.0, 0.5, 0.1082], ["Ga", 0.1667, 0.8333, 0.1082], ["Ga", 0.0, 0.0, 0.1082], ["Ga", 0.1667, 0.3333, 0.1082], ["Ga", 0.3333, 0.6667, 0.1082], ["Ga", 0.3333, 0.1667, 0.1082], ["Ga", 0.5, 0.5, 0.1082], ["Ga", 0.6667, 0.8333, 0.1082], ["Ga", 0.5, 0.0, 0.1082], ["Ga", 0.6667, 0.3333, 0.1082], ["Ga", 0.8333, 0.6667, 0.1082], ["Ga", 0.8333, 0.1667, 0.1082], ["N", 0.1667, 0.6667, 0.1215], ["N", 0.3333, 1.0, 0.1215], ["N", 0.1667, 0.1667, 0.1215], ["N", 0.3333, 0.5, 0.1215], ["N", 0.5, 0.8333, 0.1215], ["N", 0.5, 0.3333, 0.1215], ["N", 0.6667, 0.6667, 0.1215], ["N", 0.8333, 1.0, 0.1215], ["N", 0.6667, 0.1667, 0.1215], ["N", 0.8333, 0.5, 0.1215], ["N", 0.0, 0.8333, 0.1215], ["N", 1.0, 0.3333, 0.1215], ["Ga", 0.1667, 0.6667, 0.1623], ["Ga", 0.3333, 1.0, 0.1623], ["Ga", 0.1667, 0.1667, 0.1623], ["Ga", 0.3333, 0.5, 0.1623], ["Ga", 0.5, 0.8333, 0.1623], ["Ga", 0.5, 0.3333, 0.1623], ["Ga", 0.6667, 0.6667, 0.1623], ["Ga", 0.8333, 1.0, 0.1623], ["Ga", 0.6667, 0.1667, 0.1623], ["Ga", 0.8333, 0.5, 0.1623], ["Ga", 0.0, 0.8333, 0.1623], ["Ga", 1.0, 0.3333, 0.1623], ["N", 0.0, 0.5, 0.1756], ["N", 0.1667, 0.8333, 0.1756], ["N", 0.0, 0.0, 0.1756], ["N", 0.1667, 0.3333, 0.1756], ["N", 0.3333, 0.6667, 0.1756], ["N", 0.3333, 0.1667, 0.1756], ["N", 0.5, 0.5, 0.1756], ["N", 0.6667, 0.8333, 0.1756], ["N", 0.5, 0.0, 0.1756], ["N", 0.6667, 0.3333, 0.1756], ["N", 0.8333, 0.6667, 0.1756], ["N", 0.8333, 0.1667, 0.1756], ["Ga", 0.0, 0.5, 0.2164], ["Ga", 0.1667, 0.8333, 0.2164], ["Ga", 0.0, 0.0, 0.2164], ["Ga", 0.1667, 0.3333, 0.2164], ["Ga", 0.3333, 0.6667, 0.2164], ["Ga", 0.3333, 0.1667, 0.2164], ["Ga", 0.5, 0.5, 0.2164], ["Ga", 0.6667, 0.8333, 0.2164], ["Ga", 0.5, 0.0, 0.2164], ["Ga", 0.6667, 0.3333, 0.2164], ["Ga", 0.8333, 0.6667, 0.2164], ["Ga", 0.8333, 0.1667, 0.2164], ["N", 0.1667, 0.6667, 0.2297], ["N", 0.3333, 1.0, 0.2297], ["N", 0.1667, 0.1667, 0.2297], ["N", 0.3333, 0.5, 0.2297], ["N", 0.5, 0.8333, 0.2297], ["N", 0.5, 0.3333, 0.2297], ["N", 0.6667, 0.6667, 0.2297], ["N", 0.8333, 1.0, 0.2297], ["N", 0.6667, 0.1667, 0.2297], ["N", 0.8333, 0.5, 0.2297], ["N", 0.0, 0.8333, 0.2297], ["N", 1.0, 0.3333, 0.2297], ["H", 0.3333, 1.0, 0.251], ["H", 0.1667, 0.1667, 0.251], ["H", 0.3333, 0.5, 0.251], ["H", 0.5, 0.8333, 0.251], ["H", 0.6667, 0.6667, 0.251], ["H", 0.6667, 0.1667, 0.251], ["H", 0.8333, 0.5, 0.251], ["H", 0.0, 0.8333, 0.251], ["H", 1.0, 0.3333, 0.251], ["O", 0.8301, 0.6416, 0.9626], ["Si", 0.1734, 0.4003, 0.6841], ["O", 0.2388, 0.5635, 0.8445], ["O", 0.5798, 0.5703, 0.706], ["O", 0.3315, 0.4217, 0.6813], ["O", 0.5838, 0.1467, 0.9195], ["O", 0.0614, 0.9907, 0.8127], ["Si", 0.031, 0.027, 0.9061], ["Si", 0.4571, 0.8212, 0.7376], ["O", 0.1537, 0.7923, 0.9582], ["Si", 0.4236, 0.0788, 0.9088], ["Si", 0.9491, 0.2031, 0.9393], ["Ta", 0.5632, 0.4, 0.7954], ["O", 0.6704, 0.4468, 0.6181], ["O", 0.9837, 0.3213, 0.9159], ["Si", 0.5943, 0.2204, 0.7286], ["Si", 0.1453, 0.6362, 0.95], ["Ta", 0.245, 0.1049, 0.8246], ["O", 0.1489, 0.7323, 0.8596], ["O", 0.9846, 0.9909, 0.8738], ["Si", 0.0287, 0.4921, 0.7848], ["O", 0.1977, 0.1729, 0.6591], ["Si", 0.3019, 0.8722, 0.8615], ["O", 0.7917, 0.0942, 0.6846], ["O", 0.8271, 0.6295, 0.728], ["O", 0.3076, 0.0152, 0.6669], ["Si", 0.2928, 0.6812, 0.692], ["O", 0.3261, 0.1322, 0.6193], ["O", 0.5328, 0.6513, 0.8564], ["O", 0.3661, 0.9309, 0.8922], ["Ta", 0.0794, 0.1615, 0.731], ["O", 0.3782, 0.4131, 0.8955], ["O", 0.638, 0.3778, 0.7243], ["O", 0.152, 0.0675, 0.7082], ["O", 0.0319, 0.5529, 0.8162], ["O", 0.6039, 0.9275, 0.7233], ["Si", 0.1616, 0.9361, 0.9448], ["O", 0.7021, 0.8258, 0.9567], ["Si", 0.8184, 0.1867, 0.7682], ["O", 0.3422, 0.3309, 0.9762], ["O", 0.3636, 0.2667, 0.8048], ["O", 0.8156, 0.144, 0.624], ["Si", 0.5295, 0.518, 0.9084], ["Si", 0.6282, 0.0574, 0.9401], ["O", 0.287, 0.0002, 0.8493], ["O", 0.3202, 0.3615, 0.6155], ["Si", 0.332, 0.9917, 0.6339], ["O", 0.694, 0.3316, 0.9668], ["O", 0.8224, 0.9055, 0.7903], ["O", 0.4783, 0.3197, 0.655], ["Si", 0.4815, 0.5675, 0.68], ["O", 0.057, 0.0294, 0.7598], ["O", 0.0224, 0.5471, 0.6227], ["O", 0.8565, 0.7204, 0.6255], ["O", 0.2099, 0.6923, 0.6655], ["O", 0.2811, 0.6426, 0.9629], ["O", 0.9969, 0.5189, 0.9637], ["O", 0.5801, 0.4539, 0.9333], ["Ta", 0.7248, 0.9862, 0.6471], ["Si", 0.3299, 0.2594, 0.639], ["O", 0.9138, 0.3276, 0.7853], ["O", 0.0, 0.4643, 0.8699], ["Si", 0.1722, 0.0323, 0.676], ["O", 0.571, 0.8158, 0.808], ["O", 0.4802, 0.019, 0.6226], ["O", 0.6119, 0.4932, 0.83], ["O", 0.0508, 0.9022, 0.9198], ["Si", 0.6983, 0.525, 0.7075], ["O", 0.994, 0.999, 0.6206], ["O", 0.4462, 0.1439, 0.7466], ["O", 0.222, 0.3202, 0.7476], ["Si", 0.3073, 0.2517, 0.8864], ["O", 0.7999, 0.7471, 0.8494], ["O", 0.039, 0.8891, 0.6658], ["O", 0.3923, 0.5466, 0.8034], ["O", 0.4383, 0.6696, 0.7464], ["Si", 0.1605, 0.5782, 0.6394], ["O", 0.6474, 0.5423, 0.8849], ["Si", 0.8734, 0.6217, 0.7599], ["O", 0.813, 0.8878, 0.6603], ["Si", 0.6537, 0.6052, 0.8546], ["Si", 0.7273, 0.9439, 0.8093], ["O", 0.485, 0.4509, 0.7657], ["Si", 0.6251, 0.4662, 0.6488], ["Ta", 0.4757, 0.0682, 0.7788], ["O", 0.1256, 0.6025, 0.9168], ["O", 0.9096, 0.1498, 0.7477], ["Ta", 0.3407, 0.5008, 0.7653], ["O", 0.5293, 0.6553, 0.9191], ["O", 0.8517, 0.4639, 0.9118], ["O", 0.7413, 0.5136, 0.779], ["O", 0.9482, 0.7705, 0.7758], ["O", 0.7763, 0.9681, 0.8423], ["O", 0.1795, 0.1683, 0.9075], ["O", 0.4074, 0.8405, 0.8437], ["Si", 0.9721, 0.9212, 0.7838], ["O", 0.5547, 0.9388, 0.6677], ["O", 0.3206, 0.0403, 0.9355], ["Ta", 0.7559, 0.4773, 0.943], ["O", 0.5859, 0.2398, 0.7993], ["O", 0.9852, 0.568, 0.7614], ["O", 0.0676, 0.2565, 0.6992], ["O", 0.5684, 0.5788, 0.6518], ["O", 0.724, 0.0735, 0.7931], ["O", 0.6336, 0.85, 0.6198], ["Ta", 0.4246, 0.6814, 0.8312], ["Si", 0.6353, 0.025, 0.6953], ["O", 0.249, 0.2205, 0.8548], ["O", 0.7907, 0.1506, 0.9535], ["O", 0.1951, 0.5257, 0.7057], ["O", 0.296, 0.6237, 0.6203], ["O", 0.6906, 0.1948, 0.7519], ["O", 0.6154, 0.9361, 0.9196], ["O", 0.1778, 0.5113, 0.7759], ["O", 0.7503, 0.8388, 0.8958], ["O", 0.313, 0.0102, 0.7968], ["O", 0.7309, 0.4994, 0.6756], ["O", 0.4489, 0.8937, 0.7665], ["O", 0.3303, 0.7948, 0.7168], ["O", 0.5196, 0.9919, 0.9646], ["O", 0.1239, 0.4285, 0.6546], ["Si", 0.9252, 0.8671, 0.6418], ["O", 0.5825, 0.1367, 0.7013], ["Si", 0.9932, 0.4621, 0.9035], ["O", 0.4402, 0.6866, 0.6842], ["Si", 0.1002, 0.5772, 0.847], ["Si", 0.8231, 0.8889, 0.8652], ["O", 0.2012, 0.8569, 0.6207], ["O", 0.1299, 0.0081, 0.9706], ["Si", 0.655, 0.8158, 0.9243], ["O", 0.93, 0.0629, 0.9243], ["O", 0.0486, 0.2447, 0.9655], ["O", 0.4199, 0.1996, 0.8905]]}, "structure_after_r2scan": {"lattice_angstrom": [[9.567, 5.524, 0.0], [-9.567, 5.524, 0.0], [0.0, 0.0, 48.012]], "sites_fractional": [["Ga", 0.006, 0.5062, 0.5855], ["Ga", 0.1679, 0.8341, 0.5832], ["Ga", 0.9969, 0.9975, 0.5835], ["Ga", 0.1837, 0.3381, 0.5847], ["Ga", 0.3328, 0.6696, 0.5836], ["Ga", 0.3326, 0.1617, 0.58], ["Ga", 0.4916, 0.492, 0.5836], ["Ga", 0.6633, 0.8333, 0.5831], ["Ga", 0.5017, 0.0027, 0.5844], ["Ga", 0.6703, 0.3458, 0.5852], ["Ga", 0.8361, 0.6685, 0.5884], ["Ga", 0.8364, 0.1671, 0.5859], ["N", 0.1677, 0.6691, 0.5698], ["N", 0.3356, 0.9989, 0.5688], ["N", 0.1655, 0.1656, 0.5707], ["N", 0.3368, 0.5053, 0.5695], ["N", 0.4979, 0.8358, 0.5703], ["N", 0.4995, 0.3321, 0.5702], ["N", 0.6642, 0.6621, 0.5733], ["N", 0.8319, 0.0006, 0.5702], ["N", 0.6708, 0.1752, 0.5729], ["N", 0.8397, 0.5057, 0.5718], ["N", 0.9994, 0.8322, 0.5709], ["N", 0.0089, 0.3355, 0.5739], ["Ga", 0.1666, 0.667, 0.5301], ["Ga", 0.3336, 0.9986, 0.5293], ["Ga", 0.1654, 0.1664, 0.53], ["Ga", 0.3338, 0.501, 0.5296], ["Ga", 0.4991, 0.8337, 0.5302], ["Ga", 0.5009, 0.3337, 0.5297], ["Ga", 0.6673, 0.6661, 0.5314], ["Ga", 0.8332, 0.0004, 0.5303], ["Ga", 0.6672, 0.1681, 0.5314], ["Ga", 0.835, 0.5019, 0.5312], ["Ga", 0.9996, 0.8325, 0.5307], ["Ga", 0.0014, 0.3339, 0.5317], ["N", 0.0, 0.5, 0.517], ["N", 0.1667, 0.8333, 0.517], ["N", 0.0, 0.0, 0.517], ["N", 0.1667, 0.3333, 0.517], ["N", 0.3333, 0.6667, 0.517], ["N", 0.3333, 0.1667, 0.517], ["N", 0.5, 0.5, 0.517], ["N", 0.6667, 0.8333, 0.517], ["N", 0.5, 0.0, 0.517], ["N", 0.6667, 0.3333, 0.517], ["N", 0.8333, 0.6667, 0.517], ["N", 0.8333, 0.1667, 0.517], ["Ga", 0.0, 0.5, 0.4762], ["Ga", 0.1667, 0.8333, 0.4762], ["Ga", 0.0, 0.0, 0.4762], ["Ga", 0.1667, 0.3333, 0.4762], ["Ga", 0.3333, 0.6667, 0.4762], ["Ga", 0.3333, 0.1667, 0.4762], ["Ga", 0.5, 0.5, 0.4762], ["Ga", 0.6667, 0.8333, 0.4762], ["Ga", 0.5, 0.0, 0.4762], ["Ga", 0.6667, 0.3333, 0.4762], ["Ga", 0.8333, 0.6667, 0.4762], ["Ga", 0.8333, 0.1667, 0.4762], ["N", 0.1667, 0.6667, 0.4629], ["N", 0.3333, 1.0, 0.4629], ["N", 0.1667, 0.1667, 0.4629], ["N", 0.3333, 0.5, 0.4629], ["N", 0.5, 0.8333, 0.4629], ["N", 0.5, 0.3333, 0.4629], ["N", 0.6667, 0.6667, 0.4629], ["N", 0.8333, 1.0, 0.4629], ["N", 0.6667, 0.1667, 0.4629], ["N", 0.8333, 0.5, 0.4629], ["N", 0.0, 0.8333, 0.4629], ["N", 1.0, 0.3333, 0.4629], ["Ga", 0.1667, 0.6667, 0.4221], ["Ga", 0.3333, 1.0, 0.4221], ["Ga", 0.1667, 0.1667, 0.4221], ["Ga", 0.3333, 0.5, 0.4221], ["Ga", 0.5, 0.8333, 0.4221], ["Ga", 0.5, 0.3333, 0.4221], ["Ga", 0.6667, 0.6667, 0.4221], ["Ga", 0.8333, 1.0, 0.4221], ["Ga", 0.6667, 0.1667, 0.4221], ["Ga", 0.8333, 0.5, 0.4221], ["Ga", 0.0, 0.8333, 0.4221], ["Ga", 1.0, 0.3333, 0.4221], ["N", 0.0, 0.5, 0.4088], ["N", 0.1667, 0.8333, 0.4088], ["N", 0.0, 0.0, 0.4088], ["N", 0.1667, 0.3333, 0.4088], ["N", 0.3333, 0.6667, 0.4088], ["N", 0.3333, 0.1667, 0.4088], ["N", 0.5, 0.5, 0.4088], ["N", 0.6667, 0.8333, 0.4088], ["N", 0.5, 0.0, 0.4088], ["N", 0.6667, 0.3333, 0.4088], ["N", 0.8333, 0.6667, 0.4088], ["N", 0.8333, 0.1667, 0.4088], ["Ga", 0.0, 0.5, 0.368], ["Ga", 0.1667, 0.8333, 0.368], ["Ga", 0.0, 0.0, 0.368], ["Ga", 0.1667, 0.3333, 0.368], ["Ga", 0.3333, 0.6667, 0.368], ["Ga", 0.3333, 0.1667, 0.368], ["Ga", 0.5, 0.5, 0.368], ["Ga", 0.6667, 0.8333, 0.368], ["Ga", 0.5, 0.0, 0.368], ["Ga", 0.6667, 0.3333, 0.368], ["Ga", 0.8333, 0.6667, 0.368], ["Ga", 0.8333, 0.1667, 0.368], ["N", 0.1667, 0.6667, 0.3547], ["N", 0.3333, 1.0, 0.3547], ["N", 0.1667, 0.1667, 0.3547], ["N", 0.3333, 0.5, 0.3547], ["N", 0.5, 0.8333, 0.3547], ["N", 0.5, 0.3333, 0.3547], ["N", 0.6667, 0.6667, 0.3547], ["N", 0.8333, 1.0, 0.3547], ["N", 0.6667, 0.1667, 0.3547], ["N", 0.8333, 0.5, 0.3547], ["N", 0.0, 0.8333, 0.3547], ["N", 1.0, 0.3333, 0.3547], ["H", 0.3333, 1.0, 0.3334], ["H", 0.1667, 0.1667, 0.3334], ["H", 0.3333, 0.5, 0.3334], ["H", 0.5, 0.8333, 0.3334], ["H", 0.6667, 0.6667, 0.3334], ["H", 0.6667, 0.1667, 0.3334], ["H", 0.8333, 0.5, 0.3334], ["H", 0.0, 0.8333, 0.3334], ["H", 1.0, 0.3333, 0.3334], ["Ga", 0.9981, 0.4999, 0.002], ["Ga", 0.164, 0.8349, 0.0019], ["Ga", 0.0104, 0.0011, 0.0007], ["Ga", 0.176, 0.3288, 0.9954], ["Ga", 0.3291, 0.6664, 0.0001], ["Ga", 0.3272, 0.1804, 0.9985], ["Ga", 0.4785, 0.4764, 0.9998], ["Ga", 0.6671, 0.8282, 0.9952], ["Ga", 0.5011, 0.9995, 0.0016], ["Ga", 0.6689, 0.3294, 0.0049], ["Ga", 0.8273, 0.6612, 0.0014], ["Ga", 0.8388, 0.1688, 0.0007], ["N", 0.1651, 0.6704, 0.0143], ["N", 0.3328, 0.0055, 0.0114], ["N", 0.1615, 0.167, 0.0155], ["N", 0.3266, 0.502, 0.0134], ["N", 0.5024, 0.8301, 0.012], ["N", 0.5039, 0.3279, 0.0155], ["N", 0.6551, 0.6571, 0.0107], ["N", 0.8351, 0.9965, 0.0101], ["N", 0.6711, 0.1623, 0.0146], ["N", 0.8338, 0.5005, 0.0153], ["N", 0.994, 0.8274, 0.0138], ["N", 0.0014, 0.3352, 0.013], ["Ga", 0.1668, 0.667, 0.0546], ["Ga", 0.3335, 0.0024, 0.0534], ["Ga", 0.1666, 0.1681, 0.0546], ["Ga", 0.3312, 0.4993, 0.0536], ["Ga", 0.5006, 0.8317, 0.0532], ["Ga", 0.4996, 0.3327, 0.055], ["Ga", 0.6635, 0.665, 0.0528], ["Ga", 0.8334, 0.9991, 0.053], ["Ga", 0.6677, 0.1659, 0.0549], ["Ga", 0.8342, 0.5008, 0.0552], ["Ga", 0.9991, 0.8327, 0.0546], ["Ga", 0.0014, 0.3336, 0.0535], ["N", 0.0, 0.5, 0.0674], ["N", 0.1667, 0.8333, 0.0674], ["N", 0.0, 0.0, 0.0674], ["N", 0.1667, 0.3333, 0.0674], ["N", 0.3333, 0.6667, 0.0674], ["N", 0.3333, 0.1667, 0.0674], ["N", 0.5, 0.5, 0.0674], ["N", 0.6667, 0.8333, 0.0674], ["N", 0.5, 0.0, 0.0674], ["N", 0.6667, 0.3333, 0.0674], ["N", 0.8333, 0.6667, 0.0674], ["N", 0.8333, 0.1667, 0.0674], ["Ga", 0.0, 0.5, 0.1082], ["Ga", 0.1667, 0.8333, 0.1082], ["Ga", 0.0, 0.0, 0.1082], ["Ga", 0.1667, 0.3333, 0.1082], ["Ga", 0.3333, 0.6667, 0.1082], ["Ga", 0.3333, 0.1667, 0.1082], ["Ga", 0.5, 0.5, 0.1082], ["Ga", 0.6667, 0.8333, 0.1082], ["Ga", 0.5, 0.0, 0.1082], ["Ga", 0.6667, 0.3333, 0.1082], ["Ga", 0.8333, 0.6667, 0.1082], ["Ga", 0.8333, 0.1667, 0.1082], ["N", 0.1667, 0.6667, 0.1215], ["N", 0.3333, 1.0, 0.1215], ["N", 0.1667, 0.1667, 0.1215], ["N", 0.3333, 0.5, 0.1215], ["N", 0.5, 0.8333, 0.1215], ["N", 0.5, 0.3333, 0.1215], ["N", 0.6667, 0.6667, 0.1215], ["N", 0.8333, 1.0, 0.1215], ["N", 0.6667, 0.1667, 0.1215], ["N", 0.8333, 0.5, 0.1215], ["N", 0.0, 0.8333, 0.1215], ["N", 1.0, 0.3333, 0.1215], ["Ga", 0.1667, 0.6667, 0.1623], ["Ga", 0.3333, 1.0, 0.1623], ["Ga", 0.1667, 0.1667, 0.1623], ["Ga", 0.3333, 0.5, 0.1623], ["Ga", 0.5, 0.8333, 0.1623], ["Ga", 0.5, 0.3333, 0.1623], ["Ga", 0.6667, 0.6667, 0.1623], ["Ga", 0.8333, 1.0, 0.1623], ["Ga", 0.6667, 0.1667, 0.1623], ["Ga", 0.8333, 0.5, 0.1623], ["Ga", 0.0, 0.8333, 0.1623], ["Ga", 1.0, 0.3333, 0.1623], ["N", 0.0, 0.5, 0.1756], ["N", 0.1667, 0.8333, 0.1756], ["N", 0.0, 0.0, 0.1756], ["N", 0.1667, 0.3333, 0.1756], ["N", 0.3333, 0.6667, 0.1756], ["N", 0.3333, 0.1667, 0.1756], ["N", 0.5, 0.5, 0.1756], ["N", 0.6667, 0.8333, 0.1756], ["N", 0.5, 0.0, 0.1756], ["N", 0.6667, 0.3333, 0.1756], ["N", 0.8333, 0.6667, 0.1756], ["N", 0.8333, 0.1667, 0.1756], ["Ga", 0.0, 0.5, 0.2164], ["Ga", 0.1667, 0.8333, 0.2164], ["Ga", 0.0, 0.0, 0.2164], ["Ga", 0.1667, 0.3333, 0.2164], ["Ga", 0.3333, 0.6667, 0.2164], ["Ga", 0.3333, 0.1667, 0.2164], ["Ga", 0.5, 0.5, 0.2164], ["Ga", 0.6667, 0.8333, 0.2164], ["Ga", 0.5, 0.0, 0.2164], ["Ga", 0.6667, 0.3333, 0.2164], ["Ga", 0.8333, 0.6667, 0.2164], ["Ga", 0.8333, 0.1667, 0.2164], ["N", 0.1667, 0.6667, 0.2297], ["N", 0.3333, 1.0, 0.2297], ["N", 0.1667, 0.1667, 0.2297], ["N", 0.3333, 0.5, 0.2297], ["N", 0.5, 0.8333, 0.2297], ["N", 0.5, 0.3333, 0.2297], ["N", 0.6667, 0.6667, 0.2297], ["N", 0.8333, 1.0, 0.2297], ["N", 0.6667, 0.1667, 0.2297], ["N", 0.8333, 0.5, 0.2297], ["N", 0.0, 0.8333, 0.2297], ["N", 1.0, 0.3333, 0.2297], ["H", 0.3333, 1.0, 0.251], ["H", 0.1667, 0.1667, 0.251], ["H", 0.3333, 0.5, 0.251], ["H", 0.5, 0.8333, 0.251], ["H", 0.6667, 0.6667, 0.251], ["H", 0.6667, 0.1667, 0.251], ["H", 0.8333, 0.5, 0.251], ["H", 0.0, 0.8333, 0.251], ["H", 1.0, 0.3333, 0.251], ["O", 0.8314, 0.6469, 0.9627], ["Si", 0.186, 0.4083, 0.6849], ["O", 0.248, 0.5742, 0.8442], ["O", 0.5941, 0.5831, 0.7056], ["O", 0.3431, 0.4277, 0.6828], ["O", 0.5888, 0.1536, 0.9198], ["O", 0.0769, 0.9967, 0.8124], ["Si", 0.0399, 0.0417, 0.9059], ["Si", 0.47, 0.8308, 0.7368], ["O", 0.1537, 0.7977, 0.9575], ["Si", 0.428, 0.0859, 0.9094], ["Si", 0.9539, 0.2143, 0.9389], ["Ta", 0.5788, 0.4132, 0.7958], ["O", 0.6718, 0.445, 0.6179], ["O", 0.9829, 0.3285, 0.9148], ["Si", 0.6105, 0.2313, 0.7281], ["Si", 0.1462, 0.6427, 0.9497], ["Ta", 0.2608, 0.1148, 0.8239], ["O", 0.1593, 0.7447, 0.8593], ["O", 0.9926, 0.0069, 0.8736], ["Si", 0.0436, 0.5056, 0.7847], ["O", 0.2047, 0.1765, 0.6588], ["Si", 0.3137, 0.8828, 0.8617], ["O", 0.8113, 0.0975, 0.6846], ["O", 0.8406, 0.6376, 0.7272], ["O", 0.3132, 0.0171, 0.6667], ["Si", 0.3022, 0.6884, 0.6915], ["O", 0.3339, 0.1353, 0.6192], ["O", 0.5432, 0.6607, 0.8563], ["O", 0.3713, 0.9384, 0.8928], ["Ta", 0.0938, 0.1697, 0.7312], ["O", 0.3918, 0.4247, 0.8941], ["O", 0.6465, 0.3866, 0.7236], ["O", 0.1653, 0.0756, 0.7082], ["O", 0.0449, 0.5678, 0.8157], ["O", 0.6181, 0.9357, 0.7228], ["Si", 0.1641, 0.9434, 0.9448], ["O", 0.7086, 0.8356, 0.9569], ["Si", 0.8343, 0.2007, 0.7684], ["O", 0.3451, 0.3336, 0.9757], ["O", 0.3786, 0.2786, 0.8044], ["O", 0.8235, 0.1463, 0.6237], ["Si", 0.5405, 0.5272, 0.9082], ["Si", 0.6326, 0.0638, 0.9403], ["O", 0.3038, 0.0123, 0.8488], ["O", 0.3283, 0.3643, 0.6155], ["Si", 0.3341, 0.9915, 0.6336], ["O", 0.6952, 0.3351, 0.9668], ["O", 0.8365, 0.9226, 0.7913], ["O", 0.4846, 0.3216, 0.6557], ["Si", 0.4918, 0.5745, 0.6798], ["O", 0.0676, 0.0357, 0.7598], ["O", 0.0268, 0.5423, 0.6229], ["O", 0.8644, 0.7179, 0.6256], ["O", 0.2154, 0.6952, 0.6654], ["O", 0.2815, 0.6489, 0.9628], ["O", 0.9966, 0.5247, 0.9631], ["O", 0.5863, 0.4587, 0.933], ["Ta", 0.7393, 0.9879, 0.6466], ["Si", 0.3383, 0.2626, 0.6388], ["O", 0.9292, 0.3406, 0.7858], ["O", 0.0064, 0.4762, 0.8692], ["Si", 0.1801, 0.037, 0.6758], ["O", 0.5806, 0.8269, 0.8079], ["O", 0.4791, 0.0124, 0.6222], ["O", 0.6321, 0.5088, 0.8302], ["O", 0.0578, 0.915, 0.9191], ["Si", 0.71, 0.5342, 0.7069], ["O", 0.9841, 0.9954, 0.6212], ["O", 0.4648, 0.1518, 0.7467], ["O", 0.2374, 0.3283, 0.748], ["Si", 0.3172, 0.262, 0.8858], ["O", 0.8113, 0.7637, 0.8494], ["O", 0.0451, 0.8945, 0.6663], ["O", 0.4049, 0.5582, 0.8032], ["O", 0.4522, 0.6797, 0.7457], ["Si", 0.1667, 0.5793, 0.6395], ["O", 0.6617, 0.5568, 0.8851], ["Si", 0.8856, 0.631, 0.7592], ["O", 0.8105, 0.8746, 0.6612], ["Si", 0.6672, 0.6196, 0.8548], ["Si", 0.736, 0.9559, 0.8096], ["O", 0.5004, 0.4647, 0.766], ["Si", 0.6306, 0.4675, 0.6486], ["Ta", 0.5007, 0.0811, 0.779], ["O", 0.129, 0.6098, 0.9165], ["O", 0.925, 0.1614, 0.7487], ["Ta", 0.3544, 0.5111, 0.7648], ["O", 0.5388, 0.6636, 0.9191], ["O", 0.8552, 0.475, 0.9111], ["O", 0.7539, 0.5206, 0.7779], ["O", 0.9521, 0.7777, 0.7757], ["O", 0.7831, 0.9825, 0.8426], ["O", 0.1877, 0.1834, 0.9068], ["O", 0.4198, 0.8505, 0.8444], ["Si", 0.9822, 0.9301, 0.7841], ["O", 0.5724, 0.9505, 0.6672], ["O", 0.3239, 0.0477, 0.9358], ["Ta", 0.7619, 0.4828, 0.9434], ["O", 0.6037, 0.2559, 0.7995], ["O", 0.0004, 0.5811, 0.761], ["O", 0.0798, 0.2648, 0.7], ["O", 0.573, 0.5794, 0.6513], ["O", 0.7312, 0.0852, 0.7928], ["O", 0.6421, 0.8533, 0.6197], ["Ta", 0.4347, 0.6907, 0.8312], ["Si", 0.6551, 0.035, 0.6948], ["O", 0.2631, 0.2308, 0.854], ["O", 0.7953, 0.1574, 0.9533], ["O", 0.2068, 0.5345, 0.7061], ["O", 0.3018, 0.6281, 0.6202], ["O", 0.7094, 0.2113, 0.7519], ["O", 0.6187, 0.9424, 0.9196], ["O", 0.1923, 0.5241, 0.7757], ["O", 0.7572, 0.8509, 0.8959], ["O", 0.3375, 0.0259, 0.7969], ["O", 0.7398, 0.5052, 0.6751], ["O", 0.4621, 0.9043, 0.7655], ["O", 0.3435, 0.8046, 0.7159], ["O", 0.5235, 0.9983, 0.9646], ["O", 0.1358, 0.4327, 0.6552], ["Si", 0.927, 0.8629, 0.6424], ["O", 0.6064, 0.15, 0.7011], ["Si", 0.9957, 0.4714, 0.9028], ["O", 0.4485, 0.6928, 0.683], ["Si", 0.1105, 0.5896, 0.8468], ["Si", 0.831, 0.9035, 0.8655], ["O", 0.1989, 0.8602, 0.6207], ["O", 0.1296, 0.013, 0.9705], ["Si", 0.6619, 0.8247, 0.9245], ["O", 0.9369, 0.075, 0.9239], ["O", 0.059, 0.2622, 0.964], ["O", 0.4261, 0.2063, 0.8908]]}, "definitions": "The barrier for holes is the channel's valence edge less the insulator's, and that for electrons is the insulator's conduction edge less the channel's. By our own rule, the glass's valence edge passes over one filled level for every 20 anions, which in oxides usually puts it 0.2 to 0.7 eV under the highest, and with nitrogen can put it further. Its conduction edge passes over up to as many empty levels that are spread over fewer than ten atoms.", "run_times": ["r²SCAN and HSE06 on the channel's crystal (4 atoms): 11 s on 16 vCPUs (Intel Xeon).", "melt, quench and vibrations of the glass with PET-MAD, 6 runs (124 atoms): 1,035 to 2,204 s each on 4 vCPUs (AMD EPYC, Intel Xeon).", "r²SCAN relaxation of the glass in the DFT code, 6 runs (124 atoms): 179 to 843 s each on 16 vCPUs (AMD EPYC).", "levels of the glass in the DFT code, once with HSE06 and twice with dielectric-dependent PBE0, 6 runs (124 atoms): 319 to 1,192 s each on 16 vCPUs (AMD EPYC, Intel Xeon).", "melt and quench of the insulator on the channel with PET-MAD, 10 runs (301 atoms): 680 to 3,142 s each on 16 vCPUs (AMD EPYC, Intel Xeon).", "r²SCAN relaxation of the stack in the DFT code, 10 runs (391 atoms): 357 to 990 s each on 16 vCPUs (AMD EPYC, Intel Xeon)."]}